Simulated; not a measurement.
{"formula": "Ti6InSb", "space_group": "Pm-3", "property": "relaxed structure and formation energy", "method": {"name": "r²SCAN", "program": "dft", "known_error": "On alloys and other crystals with few anions or none in our tests, it missed measured formation enthalpies by 0.05 eV per atom and volumes by 1.5% on average. Its competing phases and elements may have used one too. Put on one zero, their energies agreed within 0.13 meV per atom in nine of ten, but about one magnetic run in fifty ended in another state."}, "notes": ["A learned potential took the relaxation's first steps, and DFT finished it. No distortion of lower symmetry was looked for, except any that an order of spins or orbitals brings, so the crystal may be unstable against one.", "The values with spin–orbit coupling rest on a further run, with no atom moved and the spins started along c. All the others leave it out.", "The hull is built from a list of measured and predicted phases of these elements, in the same method. Most of those were relaxed by a learned potential and then loosely by DFT, which in a few left the potential's cell as it was.", "In our tests the cohesive energies of 22 transition metals missed by 0.4 eV per atom on average, and a compound carries its elements' errors in proportion.", "The states at the Fermi level are averaged over about 0.1 eV.", "The formation energy is relative to ω-Ti (lower in r²SCAN than its usual form), tetragonal In and rhombohedral Sb.", "Our list of phases has no other structure of this formula, so none was compared.", "r²SCAN can give a metal moments that are too large, or that the real one lacks, and can choose the wrong order."], "values": {"formation_energy_eV_per_atom": -0.319, "energy_above_hull_meV_per_atom": 1, "cohesive_energy_eV_per_atom": 4.45, "band_gap_eV": 0.0, "states_at_fermi_level_per_eV_per_atom": 0.67, "unenhanced_sommerfeld_coefficient_mJ_per_K2_per_mol_of_atoms": 1.58, "density_g_per_cm3": 5.96, "volume_Å3_per_atom": 18.25, "magnetic_order": "ferromagnetic", "kind_of_order_is_decided_in_this_method": true, "net_moment_μB_per_formula_unit": 6.96, "formation_energy_with_spin_orbit_eV_per_atom": -0.319, "band_gap_with_spin_orbit_eV": 0.0, "states_at_fermi_level_with_spin_orbit_per_eV_per_atom": 0.67, "dimensions_of_bonding": 3, "is_polar": false, "nearest_neighbours_Å": {"Ti–Ti": 2.62, "Ti–In": 2.94, "Ti–Sb": 2.95}, "neighbours": {"Ti": "10 Ti (1 at 2.62, 1 at 2.64 and 8 at 3.22 Å), 2 In at 2.94 Å and 2 Sb at 2.95 Å", "In": "12 Ti at 2.94 Å [icosahedron]", "Sb": "12 Ti at 2.95 Å [icosahedron]"}, "lowest_mixture_of_other_formulas": [{"formula": "Ti3In", "space_group": "I4/mmm", "share_of_atoms": 0.5, "formation_energy_eV_per_atom": -0.197, "structure_is_from": "the Materials Project"}, {"formula": "Ti3Sb", "space_group": "Pm-3n", "share_of_atoms": 0.5, "formation_energy_eV_per_atom": -0.444, "structure_is_from": "the Materials Project"}], "energy_above_that_mixture_meV_per_atom": 1}, "structure": {"cell": {"a": 5.265}, "sites": [["Ti", "6f", 0.2491, 0, 0.5], ["In", "1a", 0, 0, 0], ["Sb", "1b", 0.5, 0.5, 0.5]], "relaxed_in": "r²SCAN", "before_relaxation": {"source": "a calculated one from the Open Quantum Materials Database", "space_group": "Pm-3", "cell": {"a": 5.218}, "sites": [["Ti", "6f", 0.249, 0, 0.5], ["In", "1a", 0, 0, 0], ["Sb", "1b", 0.5, 0.5, 0.5]]}}, "notes_on_the_results": {"notes": ["The relaxed crystal is itself among the listed phases, one from OQMD."]}, "run_times": {"relaxation_and_ground_state": ["The learned potential PET-MAD, first guess at the structure, which DFT may not use (8 atoms): 11 s on 4 vCPUs (AMD EPYC).", "r²SCAN single point, 10 runs: from 4 s (8 atoms, 432 k-points, light settings) to 1.9 min (16 atoms, 216 k-points, spin-polarised, light settings) on 4 vCPUs, summing to 7.0 min.", "r²SCAN single point, 3 runs (spin-polarised, light settings): from 8 s (8 atoms, 432 k-points) to 20 s (16 atoms, 216 k-points) on 16 vCPUs (AMD EPYC), summing to 43 s.", "r²SCAN relaxation (8 atoms, 250 k-points, spin-polarised, 5 steps): 13 s on 4 vCPUs (AMD EPYC 9R45).", "r²SCAN relaxation (8 atoms, 250 k-points, spin-polarised, 5 steps): 10 s on 16 vCPUs (AMD EPYC).", "r²SCAN relaxation (16 atoms, 128 k-points, spin-polarised, 5 steps): 4 s on one H100 GPU.", "r²SCAN single point (8 atoms, 432 k-points, spin-polarised, light settings): 74 s on 4 vCPUs (Intel Xeon Platinum 8488C).", "r²SCAN single point with band energies (8 atoms, 864 k-points, bands at 100 k-points, spin-polarised): 54 s on 4 vCPUs (Intel Xeon Platinum 8488C).", "r²SCAN single point with density of states, 2 runs (8 atoms, 128 k-points, 1,024-point k-mesh for the density of states, spin-polarised): 10 to 15 s each on 4 vCPUs.", "r²SCAN+SOC single point with density of states (8 atoms, 128 k-points, 1,024-point k-mesh for the density of states): 8.3 min on 4 vCPUs (Intel Xeon Platinum 8488C).", "Together these used 87 vCPU-minutes and 4 s of an H100."]}}